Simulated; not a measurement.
{"formula": "Y2CS", "space_group": "P6_3/mmc", "property": "effective masses", "method": {"name": "r²SCAN without spin–orbit coupling or phonons, as the bare bands' conductivity masses, averaged over each edge's carriers at 300 K", "program": "The DFT code and BoltzTraP2 26.3.1"}, "notes": ["A carrier's mass is the harmonic mean over directions.", "The distance to the next band is the least at one k-point, among the states within 0.1 eV of the edge.", "Spin–orbit coupling splits a degenerate valence top, and can make the holes' density-of-states mass lighter."], "caution": "Some of these results are doubtful; see the notes after them.", "values": {"electron_mass_mₑ": 0.28, "electron_masses_by_direction_mₑ": {"in the ab plane": 0.22, "along c": 0.64}, "electron_density_of_states_mass_mₑ": 0.85, "effective_density_of_conduction_states_at_300_K_per_cm3": 2e+19, "conduction_bottom_at": "M", "distance_to_the_next_conduction_band_eV": 0.5, "hole_mass_mₑ": 0.57, "hole_masses_by_direction_mₑ": {"in the ab plane": 0.63, "along c": 0.48}, "hole_density_of_states_mass_mₑ": 0.86, "effective_density_of_valence_states_at_300_K_per_cm3": 2e+19, "valence_top_at": "Γ", "distance_to_the_next_valence_band_eV": 0.0}, "structure": {"cell": {"a": 3.711, "c": 12.898}, "sites": [["Y", "4f", "1/3", "2/3", 0.6039], ["C", "2a", 0, 0, 0], ["S", "2c", "1/3", "2/3", 0.25]], "relaxed_in": "r²SCAN", "starting_structure": "a calculated one from the Open Quantum Materials Database"}, "ground_state": {"method": "r²SCAN", "program": "dft", "energy_above_hull_meV_per_atom": 28, "magnetic_order": "none"}, "notes_on_the_results": {"notes": ["Two bands meet at the valence top, to within 5 meV.", "The gap of these bands, 0.33 eV, is well under HSE06's with spin–orbit coupling, 0.65, so a light band's mass is probably too light.", "The remaining notes are on the crystal's structure and ground state.", "The crystal lies 28 meV per atom above another structure of this formula, one from Alexandria in space group R-3m.", "In r²SCAN, a gap as narrow as this crystal's is often half the real one, or less."], "on_the_method": {"known_error": "These bands' gap is far from HSE06's, which our tests don't cover, and a light band's mass can then be off by a factor of two or more."}}, "run_times": {"this_property": ["r²SCAN single point with band energies, 4 runs (8 atoms, 243 k-points): from 8 s (bands at 48 k-points) to 11 s (bands at 154 k-points) on 4 vCPUs (AMD EPYC), summing to 38 s.", "r²SCAN single point with band energies, 2 runs (8 atoms, 243 k-points, bands at 320 k-points): 7 to 8 s each on 16 vCPUs (AMD EPYC).", "BoltzTraP2, band interpolation and Boltzmann transport (8 atoms, 6 bands, 346 irreducible k-points): 36 s on 4 vCPUs (AMD EPYC).", "Together these used 8.9 vCPU-minutes."]}}